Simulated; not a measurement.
{"formula": "RuRhIn2", "space_group": "P4/mmm", "property": "electric field gradients and quadrupole couplings", "method": {"name": "r²SCAN", "program": "dft", "known_error": "In our tests on 74 crystals, 83 quadrupole couplings of various elements lay typically 10% from the measured ones, and within 25% four times in five, though small ones can be far off."}, "notes": ["The gradients are for atoms at rest. Vzz is the tensor's principal value of largest size. A coupling is the size of eQVzz/h, for the isotope's tabulated quadrupole moment Q (Stone, IAEA, INDC(NDS)-0833, 2021).", "Spin–orbit coupling is left out, which can move the gradients at and beside In. In our tests it moved some heavy elements' by next to nothing, and Bi's in Bi₂Se₃ by over half."], "caution": "Some of these results are doubtful; see the notes after them.", "values": {"sites": {"Ru": {"Vzz_1e21_V_per_m2": -3.3, "asymmetry": 0.0, "isotope": "101Ru", "quadrupole_coupling_size_MHz": 36.7, "highest_NQR_line_MHz": 11.0}, "Rh": {"Vzz_1e21_V_per_m2": 2.02, "asymmetry": 0.0}, "In": {"Vzz_1e21_V_per_m2": 3.87, "asymmetry": 0.82, "Vzz_axis": "at right angles to c", "isotope": "115In", "quadrupole_coupling_size_MHz": 72.3, "highest_NQR_line_MHz": 11.4}}}, "structure": {"cell": {"a": 4.508, "c": 3.227}, "sites": [["Ru", "1a", 0, 0, 0], ["Rh", "1c", 0.5, 0.5, 0], ["In", "2e", 0, 0.5, 0.5]], "relaxed_in": "r²SCAN", "starting_structure": "a calculated one from the Alexandria database"}, "ground_state": {"method": "r²SCAN", "program": "dft", "energy_above_hull_meV_per_atom": 56, "magnetic_order": "none"}, "notes_on_the_results": {"notes": ["By Löwdin's projections, In's p orbital along the axis of Vzz holds 0.68 electrons, and the two across it 0.70 each on average. These counts move charge from anions to cations, so they compare only between sites with like neighbours, and to about 0.03 electron. In our tests an imbalance of under 0.2 electron followed the gradient poorly.", "At Ru and Rh, a coarser mesh of k-points may change the gradient by up to a quarter, or by 0.04 × 10²¹ V/m² where it is small.", "Where the asymmetry is near 1, Vzz's sign and axis say little."]}, "run_times": {"this_property": ["r²SCAN single point with electric field gradients (4 atoms, 15,876 k-points): 31 s on 16 vCPUs (Intel Xeon).", "r²SCAN single point with electric field gradients (4 atoms, 5,746 k-points): 39 s on 4 vCPUs (Intel Xeon).", "r²SCAN single point (4 atoms, 3,146 k-points): 33 s on 4 vCPUs (Intel Xeon).", "Together these used 13 vCPU-minutes."]}}